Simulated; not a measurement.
{"formula": "La4SnPTe2", "space_group": "P2/m", "property": "Bader charges", "method": {"name": "r²SCAN+rVV10, with Bader's analysis of the density", "program": "our DFT code", "known_error": "In our tests on over 100 crystals, our DFT code's and VASP's mean charges of an element differed by 0.01 e in the median, and by about 0.3 e at most, in perchlorates, where our DFT code's match a calculation with all the electrons."}, "notes": ["Sites are numbered by element in the order of the structure's list, and are given only where an element's atoms differ by 0.05 e or more.", "A Bader charge is not an oxidation state: in a salt it's usually smaller, and in an alloy it also counts how the atoms share the space.", "Our own script averages the atoms' charges, and gives any maximum of the density on a bond between two like atoms of a non-metal or metalloid to those atoms.", "Electrons between the atoms, as in an electride, count as an atom's unless the density has a maximum there.", "The values leave out spin–orbit coupling."], "structure": {"cell": {"a": 7.793, "b": 4.503, "c": 7.912, "beta": 109.15}, "sites": [["La", "2m", 0.2675, 0, 0.7755], ["La", "2n", 0.2535, 0.5, 0.2328], ["Sn", "1a", 0, 0, 0], ["P", "1e", 0.5, 0.5, 0], ["Te", "1f", 0, 0.5, 0.5], ["Te", "1g", 0.5, 0, 0.5]], "relaxed_in": "r²SCAN+rVV10", "starting_structure": "a calculated one from the Alexandria database"}, "values": {"mean_charges_e": {"La": 1.57, "Sn": -1.77, "P": -1.84, "Te": -1.34}, "charges_of_unlike_sites_e": {"La1": 1.61, "La2": 1.54}, "mean_basin_volumes_Å3": {"La": 24.3, "Sn": 42.7, "P": 35.4, "Te": 43.4}}, "ground_state": {"method": "r²SCAN+rVV10", "program": "our DFT code", "energy_above_hull_meV_per_atom": 27, "magnetic_order": "none"}, "run_times": {"this_property": ["Our DFT code, r²SCAN+rVV10 single point with Bader charges (8 atoms, 336 k-points): 21 s on 16 vCPUs (AMD EPYC)."]}}